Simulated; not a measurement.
{"formula": "Hf3Pt3Sb4", "space_group": "I-43d", "property": "effective masses", "method": {"name": "r²SCAN without spin–orbit coupling or phonons, as the bare bands' conductivity masses, averaged over each edge's carriers at 300 K", "program": "The DFT code and BoltzTraP2 26.3.1", "known_error": "In our tests against HSE06 with spin–orbit coupling, r²SCAN's mean masses were 8% off for the electrons of 12 semiconductors and 13% off for the holes of nine, which were mostly too light."}, "notes": ["The distance to the next band is the least at one k-point, among the states within 0.1 eV of the edge.", "Spin–orbit coupling on its heavy atoms can change the masses markedly.", "Coordinates of k are in the reciprocal axes of the conventional cell."], "caution": "The crystal's structure or ground state is in some doubt; see the notes after the results.", "structure": {"cell": {"a": 9.402}, "sites": [["Hf", "12a", 0.375, 0, 0.25], ["Pt", "12b", 0.875, 0, 0.25], ["Sb", "16c", 0.0915, 0.0915, 0.0915]], "relaxed_in": "r²SCAN", "starting_structure": "a calculated one from the Open Quantum Materials Database"}, "values": {"electron_mass_mₑ": 0.52, "electron_density_of_states_mass_mₑ": 0.98, "effective_density_of_conduction_states_at_300_K_per_cm3": 2.4e+19, "conduction_bottom_at": "Γ", "distance_to_the_next_conduction_band_eV": 0.0, "hole_mass_mₑ": 1.4, "hole_density_of_states_mass_mₑ": 10, "effective_density_of_valence_states_at_300_K_per_cm3": 7.9e+20, "valence_top_at": "near k = (0.45, 0.45, 0)", "distance_to_the_next_valence_band_eV": 0.0}, "ground_state": {"method": "r²SCAN", "program": "dft", "energy_above_hull_meV_per_atom": 100, "magnetic_order": "none"}, "notes_on_the_results": {"notes": ["Two bands meet at the conduction bottom, to within 5 meV.", "The remaining notes are on the crystal's structure and ground state.", "Without spin–orbit coupling, a narrow gap in r²SCAN of a compound of Sb, Te, Hg or Tl can be too wide as well as too narrow."]}, "run_times": {"this_property": ["r²SCAN single point with band energies, 2 runs (20 atoms, 4×4×4 k-mesh): 24 s (bands at 1 k-point) and 45 s (bands at 10 k-points) on 4 vCPUs (Intel Xeon).", "r²SCAN single point with band energies, 5 runs (20 atoms, 4×4×4 k-mesh): from 23 s (bands at 73 k-points) to 1.8 min (bands at 320 k-points) on 16 vCPUs, summing to 6.5 min.", "BoltzTraP2, band interpolation and Boltzmann transport (20 atoms, 8 bands, 409 irreducible k-points): 7 s on 4 vCPUs (AMD EPYC).", "Together these used 1.8 vCPU-hours."]}}